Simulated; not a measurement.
{"formula": "Cs2RhOCl5", "space_group": "Cmcm", "property": "infrared spectrum", "method": {"name": "r²SCAN+rVV10, from the harmonic vibrations at Γ and the Born charges, with those charges from Berry phases, and with the electronic permittivity in HSE06", "program": "dft", "known_error": "In our tests of r²SCAN on 200 measured infrared and Raman lines of 41 crystals, half of the frequencies were within 1.6% and nine in ten within 7%, soft ones worst, but no intensity was compared with a measurement; none of those tests was on a magnet."}, "notes": ["In our tests HSE06's electronic permittivity was 5% below the measured one in MnO, and 7 to 25% below PBEsol+U's in four oxides.", "By symmetry, the optical modes are 8Ag + 8B1g + 3B2g + 8B3g, seen in Raman spectra alone; 7B1u + 7B2u + 7B3u, seen in infrared spectra alone; and 3Au, seen in neither.", "Only a few kinds of bond are examined in naming a mode's motion, so it may also stretch others.", "The magnetic order has less symmetry than the atoms, and the modes are averaged over its domains, so any splitting that it causes is left out.", "The lines are at their harmonic, transverse frequencies. Stability away from Γ wasn't calculated. Intensities are areas, averaged over directions and for a mole of the formula as it's written. A relative one has the largest as 100, and is null where symmetry forbids the line. Brackets give the direction of the field that is absorbed. Only the main shares of the kinetic energy are given.", "The remaining notes are on the crystal's structure and ground state.", "Without a U, the gap in r²SCAN+rVV10 of a compound with moments on an open d shell can be several times too narrow.", "r²SCAN+rVV10 can choose the wrong magnetic order, or give one to a crystal that really has none."], "caution": "Some of these results are doubtful; see the notes after them.", "structure": {"cell": {"a": 7.13, "b": 16.374, "c": 8.41}, "sites": [["Cs", "4c", 0, 0.0315, 0.25], ["Cs", "4c", 0, 0.7292, 0.25], ["Rh", "4c", 0, 0.3896, 0.25], ["O", "4c", 0, 0.497, 0.25], ["Cl", "4c", 0, 0.2431, 0.25], ["Cl", "16h", 0.2337, 0.3838, 0.0526]], "relaxed_in": "r²SCAN+rVV10", "starting_structure": "a calculated one from the Materials Project"}, "values": {"infrared_active_lines": 21, "strongest_line_cm-1": 312, "its_intensity_km_per_mol": 237, "total_intensity_km_per_mol": 843, "highest_polar_longitudinal_frequency_cm-1": 782, "lines": [{"frequency_cm-1": 26, "symmetry": "B3g", "relative_intensity": null, "raman_active": true, "kinetic_energy": "Cs 60%, Cl 36%"}, {"frequency_cm-1": 39, "symmetry": "B1g", "relative_intensity": null, "raman_active": true, "kinetic_energy": "Cl 39%, Cs 28%, Rh 21%"}, {"frequency_cm-1": 48, "symmetry": "Ag", "relative_intensity": null, "raman_active": true, "kinetic_energy": "Cs 66%, Cl 19%"}, {"frequency_cm-1": 48, "symmetry": "B1g", "relative_intensity": null, "raman_active": true, "kinetic_energy": "Cs 92%"}, {"frequency_cm-1": 50, "symmetry": "B1u (∥ c)", "relative_intensity": 6, "raman_active": false, "kinetic_energy": "Cs 80%, Cl 18%"}, {"frequency_cm-1": 51, "symmetry": "B3u (∥ a)", "relative_intensity": 6, "raman_active": false, "kinetic_energy": "Cs 68%, Cl 21%"}, {"frequency_cm-1": 55, "symmetry": "Ag", "relative_intensity": null, "raman_active": true, "kinetic_energy": "Cs 88%"}, {"frequency_cm-1": 56, "symmetry": "B3g", "relative_intensity": null, "raman_active": true, "kinetic_energy": "Cl 36%, Cs 35%, Rh 26%"}, {"frequency_cm-1": 61, "symmetry": "B1u (∥ c)", "relative_intensity": 7, "raman_active": false, "kinetic_energy": "Cl 64%, Cs 33%"}, {"frequency_cm-1": 65, "symmetry": "B3u (∥ a)", "relative_intensity": 4, "raman_active": false, "kinetic_energy": "Cs 60%, Cl 22%"}, {"frequency_cm-1": 67, "symmetry": "B1g", "relative_intensity": null, "raman_active": true, "kinetic_energy": "Cs 73%, Cl 18%"}, {"frequency_cm-1": 69, "symmetry": "B2u (∥ b)", "relative_intensity": 3, "raman_active": false, "kinetic_energy": "Cs 91%"}, {"frequency_cm-1": 76, "symmetry": "B3g", "relative_intensity": null, "raman_active": true, "kinetic_energy": "Cs 56%, Cl 23%"}, {"frequency_cm-1": 79, "symmetry": "Ag", "relative_intensity": null, "raman_active": true, "kinetic_energy": "Cs 43%, Cl 28%, Rh 25%"}, {"frequency_cm-1": 80, "symmetry": "B1u (∥ c)", "relative_intensity": 8, "raman_active": false, "kinetic_energy": "Cs 36%, Cl 34%, Rh 18%"}, {"frequency_cm-1": 81, "symmetry": "B2g", "relative_intensity": null, "raman_active": true, "kinetic_energy": "Cl 100%"}, {"frequency_cm-1": 82, "symmetry": "B2u (∥ b)", "relative_intensity": 17, "raman_active": false, "kinetic_energy": "Cs 60%, Cl 20%, Rh 17%"}, {"frequency_cm-1": 83, "symmetry": "B3g", "relative_intensity": null, "raman_active": true, "kinetic_energy": "Cl 47%, Cs 46%"}, {"frequency_cm-1": 84, "symmetry": "Au", "relative_intensity": null, "raman_active": false, "kinetic_energy": "Cl 100%"}, {"frequency_cm-1": 85, "symmetry": "B1g", "relative_intensity": null, "raman_active": true, "kinetic_energy": "Cl 85%"}, {"frequency_cm-1": 98, "symmetry": "B3u (∥ a)", "relative_intensity": 18, "raman_active": false, "kinetic_energy": "Cl 71%, Cs 22%"}, {"frequency_cm-1": 139, "symmetry": "B3g", "relative_intensity": null, "raman_active": true, "kinetic_energy": "Cl 94%"}, {"frequency_cm-1": 140, "symmetry": "B2g", "relative_intensity": null, "raman_active": true, "kinetic_energy": "Cl 100%"}, {"frequency_cm-1": 141, "symmetry": "B1u (∥ c)", "relative_intensity": 0, "raman_active": false, "kinetic_energy": "Cl 95%"}, {"frequency_cm-1": 148, "symmetry": "Au", "relative_intensity": null, "raman_active": false, "kinetic_energy": "Cl 100%"}, {"frequency_cm-1": 153, "symmetry": "B1g", "relative_intensity": null, "raman_active": true, "kinetic_energy": "Cl 83%"}, {"frequency_cm-1": 154, "symmetry": "B3u (∥ a)", "relative_intensity": 0, "raman_active": false, "kinetic_energy": "Cl 90%"}, {"frequency_cm-1": 165, "symmetry": "Ag", "relative_intensity": null, "raman_active": true, "kinetic_energy": "Cl 94%"}, {"frequency_cm-1": 167, "symmetry": "B2u (∥ b)", "relative_intensity": 0, "raman_active": false, "kinetic_energy": "Cl 96%"}, {"frequency_cm-1": 178, "symmetry": "B1g", "relative_intensity": null, "raman_active": true, "kinetic_energy": "Cl 89%"}, {"frequency_cm-1": 180, "symmetry": "B1u (∥ c)", "relative_intensity": 0, "raman_active": false, "kinetic_energy": "Cl 87%"}, {"frequency_cm-1": 180, "symmetry": "B3g", "relative_intensity": null, "raman_active": true, "kinetic_energy": "Cl 88%"}, {"frequency_cm-1": 182, "symmetry": "B3u (∥ a)", "relative_intensity": 0, "raman_active": false, "kinetic_energy": "Cl 86%"}, {"frequency_cm-1": 187, "symmetry": "B2u (∥ b)", "relative_intensity": 5, "raman_active": false, "kinetic_energy": "Cl 68%, Rh 26%"}, {"frequency_cm-1": 190, "symmetry": "Ag", "relative_intensity": null, "raman_active": true, "kinetic_energy": "Cl 69%, Rh 26%"}, {"frequency_cm-1": 229, "symmetry": "B1g", "relative_intensity": null, "raman_active": true, "kinetic_energy": "O 65%, Cl 23%", "motion": "turns RhO groups"}, {"frequency_cm-1": 230, "symmetry": "B3u (∥ a)", "relative_intensity": 3, "raman_active": false, "kinetic_energy": "O 68%, Cl 23%", "motion": "turns RhO groups"}, {"frequency_cm-1": 240, "symmetry": "B1u (∥ c)", "relative_intensity": 2, "raman_active": false, "kinetic_energy": "O 78%", "motion": "turns RhO groups"}, {"frequency_cm-1": 244, "symmetry": "B3g", "relative_intensity": null, "raman_active": true, "kinetic_energy": "O 75%, Cl 20%", "motion": "turns RhO groups"}, {"frequency_cm-1": 255, "symmetry": "Ag", "relative_intensity": null, "raman_active": true, "kinetic_energy": "Cl 89%", "motion": "stretches Rh–Cl"}, {"frequency_cm-1": 265, "symmetry": "B2u (∥ b)", "relative_intensity": 47, "raman_active": false, "kinetic_energy": "Cl 86%", "motion": "stretches Rh–Cl"}, {"frequency_cm-1": 285, "symmetry": "B2g", "relative_intensity": null, "raman_active": true, "kinetic_energy": "Cl 100%", "motion": "stretches Rh–Cl"}, {"frequency_cm-1": 285, "symmetry": "Au", "relative_intensity": null, "raman_active": false, "kinetic_energy": "Cl 100%", "motion": "stretches Rh–Cl"}, {"frequency_cm-1": 309, "symmetry": "B1g", "relative_intensity": null, "raman_active": true, "kinetic_energy": "Cl 57%, Rh 43%", "motion": "stretches Rh–Cl"}, {"frequency_cm-1": 312, "symmetry": "B3u (∥ a)", "relative_intensity": 100, "raman_active": false, "kinetic_energy": "Cl 55%, Rh 45%", "motion": "stretches Rh–Cl"}, {"frequency_cm-1": 314, "symmetry": "B2u (∥ b)", "relative_intensity": 7, "raman_active": false, "kinetic_energy": "Cl 94%", "motion": "stretches Rh–Cl"}, {"frequency_cm-1": 315, "symmetry": "Ag", "relative_intensity": null, "raman_active": true, "kinetic_energy": "Cl 94%", "motion": "stretches Rh–Cl"}, {"frequency_cm-1": 317, "symmetry": "B1u (∥ c)", "relative_intensity": 95, "raman_active": false, "kinetic_energy": "Cl 58%, Rh 42%", "motion": "stretches Rh–Cl"}, {"frequency_cm-1": 322, "symmetry": "B3g", "relative_intensity": null, "raman_active": true, "kinetic_energy": "Cl 55%, Rh 44%", "motion": "stretches Rh–Cl"}, {"frequency_cm-1": 778, "symmetry": "Ag", "relative_intensity": null, "raman_active": true, "kinetic_energy": "O 87%", "motion": "stretches Rh–O"}, {"frequency_cm-1": 780, "symmetry": "B2u (∥ b)", "relative_intensity": 25, "raman_active": false, "kinetic_energy": "O 87%", "motion": "stretches Rh–O"}]}, "ground_state": {"method": "r²SCAN+rVV10", "program": "dft", "energy_above_hull_meV_per_atom": 65, "magnetic_order": "antiferromagnetic"}, "notes_on_the_results": {"notes": ["The second strongest line, at 317 cm⁻¹, is 95% as strong as the strongest, so a small error could make them change places.", "The Born charges, as means over directions and each element's atoms, are 1.42 for Cs, 2.38 for Rh, −0.51 for O and −0.94 for Cl. A line's dipole needn't follow from the mean Born charges, since their principal values run from −0.82 to −0.31 for O and from −2.06 to −0.43 for Cl.", "The remaining notes are on the crystal's structure and ground state.", "The ground state leaves out spin–orbit coupling, which is strong on Rh, and can change or remove the moments, and with them the order and any gap."]}, "run_times": {"this_property": ["r²SCAN+rVV10 finite-difference Γ-point phonons with their ground state (36 atoms, 18 k-points, spin-polarised): 13 min on 16 vCPUs (AMD EPYC).", "r²SCAN+rVV10 single point with Berry-phase polarisation, 33 runs (36 atoms, 48 k-points, spin-polarised): 35 s to 2.0 min each on 16 vCPUs (AMD EPYC), summing to 46 min.", "HSE06 single point (36 atoms, 9 k-points, spin-polarised): 80 s on 16 vCPUs (AMD EPYC).", "HSE06 DFPT permittivity and Born charges with their ground state (36 atoms, 9 k-points, further k-points of its own for the field's response, spin-polarised): 13 min on 32 vCPUs (AMD EPYC).", "Together these used 23 vCPU-hours."]}}